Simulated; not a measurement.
{"formula": "Ca2Bi3", "space_group": "Immm", "property": "relaxed structure and formation energy", "method": {"name": "r²SCAN+rVV10", "program": "our DFT code"}, "notes": ["A learned potential took the relaxation's first steps, and DFT finished it. No distortion of lower symmetry was looked for, except any that an order of spins or orbitals brings, so the crystal may be unstable against one.", "The values with spin–orbit coupling rest on a further run, with no atom moved. All the others leave it out. In our tests on six compounds, our DFT code and VASP differed by 0.01 eV per atom on average in the coupling's effect on the formation energy.", "The hull is built from a list of measured and predicted phases of these elements, in the same method. Most of those were relaxed by a learned potential and then loosely by DFT, which in a few left the potential's cell as it was.", "Without spin–orbit coupling, which lowers free atoms of Tl, Pb, Bi and Po, the cohesive energy is too high.", "The states at the Fermi level are averaged over about 0.1 eV.", "A label such as Bi1 counts that element's sites, in the structure's order.", "The formation energy is relative to fcc Ca and rhombohedral Bi."], "structure": {"cell": {"a": 4.352, "b": 8.044, "c": 9.088}, "sites": [["Ca", "4i", 0, 0, 0.2745], ["Bi", "2b", 0, 0.5, 0.5], ["Bi", "4g", 0, 0.2997, 0]], "relaxed_in": "r²SCAN+rVV10", "before_relaxation": {"source": "a calculated one from the Alexandria database", "space_group": "Immm", "cell": {"a": 4.463, "b": 8.082, "c": 9.161}, "sites": [["Ca", "4i", 0, 0, 0.2765], ["Bi", "2b", 0, 0.5, 0.5], ["Bi", "4g", 0, 0.2994, 0]]}}, "values": {"formation_energy_eV_per_atom": -0.735, "energy_above_hull_meV_per_atom": 25, "cohesive_energy_eV_per_atom": 3.15, "band_gap_eV": 0.0, "states_at_fermi_level_per_eV_per_atom": 0.48, "unenhanced_sommerfeld_coefficient_mJ_per_K2_per_mol_of_atoms": 1.13, "density_g_per_cm3": 7.38, "volume_Å3_per_atom": 31.82, "magnetic_order": "none", "formation_energy_with_spin_orbit_eV_per_atom": -0.722, "band_gap_with_spin_orbit_eV": 0.0, "states_at_fermi_level_with_spin_orbit_per_eV_per_atom": 0.47, "dimensions_of_bonding": 3, "is_polar": false, "nearest_neighbours_Å": {"Bi–Bi": 3.22, "Ca–Bi": 3.31}, "neighbours": {"Ca": "8 Bi (2 at 3.31, 4 at 3.40 and 2 at 3.47 Å)", "Bi1": "4 Bi at 3.25 Å and 4 Ca at 3.31 Å", "Bi2": "3 Bi (1 at 3.22 and 2 at 3.25 Å) and 6 Ca (4 at 3.40 and 2 at 3.47 Å)"}, "lowest_mixture_of_other_formulas": [{"formula": "CaBi2", "space_group": "Cmcm", "share_of_atoms": 0.65, "formation_energy_eV_per_atom": -0.641, "structure_is_from": "the Materials Project"}, {"formula": "Ca11Bi10", "space_group": "I4/mmm", "share_of_atoms": 0.35, "formation_energy_eV_per_atom": -0.98, "structure_is_from": "the Materials Project"}], "energy_above_that_mixture_meV_per_atom": 25}, "notes_on_the_results": {"notes": ["Another structure of this formula, one built by analogy in space group Pnna, lies 18 meV per atom below the crystal. That structure has a formation energy of −0.752 eV per atom and 31.8 Å³ per atom, and is listed with 40 atoms in its primitive cell. On its own mesh of k-points, that structure's gap is zero in r²SCAN+rVV10.", "The relaxed crystal is itself among the listed phases, one built by analogy with a form of Ba₂Bi₃.", "No moments survive from a start with parallel spins."], "on_the_method": {"known_error": "On compounds with a large volume per atom in our tests, it missed measured formation enthalpies by 0.06 eV per atom and volumes by 1.7% on average. Its competing phases and elements may have used any of our builds. Put on one zero, their energies agreed within 0.13 meV per atom in nine of ten, but about one magnetic run in fifty ended in another state."}}, "run_times": {"relaxation_and_ground_state": ["The learned potential PET-MAD, first guess at the structure, which DFT may not use (5 atoms): 25 s on 4 vCPUs (AMD EPYC).", "Our DFT code, r²SCAN+rVV10 single point, 4 runs (5 atoms): from 6 s (72 k-points, spin-polarised) to 10 s (540 k-points) on 4 vCPUs (AMD EPYC), summing to 30 s.", "Our DFT code, r²SCAN+rVV10 relaxation, 2 runs (5 atoms, 5 steps): 6 s (288 k-points) and 7 s (540 k-points) on 16 vCPUs (AMD EPYC).", "Our DFT code, r²SCAN+rVV10 single point with band energies (5 atoms, 320 k-points, bands at 218 k-points): 6 s on 16 vCPUs (AMD EPYC).", "Our DFT code, r²SCAN+rVV10 single point with density of states (5 atoms, 144 k-points, 1,152-point k-mesh for the density of states): 8 s on 16 vCPUs (Intel Xeon).", "Our DFT code, r²SCAN+rVV10+SOC single point with density of states (5 atoms, 144 k-points, 1,152-point k-mesh for the density of states): 20 s on 16 vCPUs (AMD EPYC).", "Together these used 16 vCPU-minutes."]}}